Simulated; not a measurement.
{"formula": "Rb2SnTe2", "space_group": "Cmc2_1", "property": "Mössbauer parameters", "of": {"nucleus": "119Sn"}, "method": {"name": "r²SCAN+rVV10", "program": "dft", "known_error": "In our tests its isomer shifts missed 27 measured ones by 0.12 mm/s on average, and its splittings were typically a quarter off, and too large for tin(II)."}, "notes": ["The parameters are for atoms at rest. Velocities are for the γ ray of 23.87 keV. The splitting has the sign of eQVzz, for the excited level's tabulated quadrupole moment Q of −132 mb (Stone, IAEA, INDC(NDS)-0833, 2021).", "The isomer shift is against CaSnO₃ or SnO₂, from the density at the nucleus by a straight line that is fitted to the measured shifts of 27 sites. How well it ranks similar crystals hasn't been tested.", "Spin–orbit coupling is left out, which can move the gradients at and beside Sn and Te. In our tests it moved some heavy elements' by next to nothing, and Bi's in Bi₂Se₃ by over half.", "The remaining notes are on the crystal's structure and ground state.", "The gap in r²SCAN+rVV10 is typically 20 to 30% too narrow, by our tests.", "With spin–orbit coupling a gap in r²SCAN+rVV10 is usually too narrow, so it needn't be nearer the real one than the gap without."], "values": {"sites": {"Sn": {"isomer_shift_mm_per_s": 2.85, "quadrupole_splitting_mm_per_s": 1.33, "Vzz_1e21_V_per_m2": -15.9, "asymmetry": 0.23, "Vzz_axis": "at 34° to its shortest bond (to Te)"}}}, "structure": {"cell": {"a": 4.583, "b": 23.863, "c": 7.58}, "sites": [["Rb", "4a", 0, 0.0281, 0], ["Rb", "4a", 0, 0.1965, 0.2495], ["Sn", "4a", 0, 0.3957, 0.1872], ["Te", "4a", 0, 0.1817, 0.7396], ["Te", "4a", 0, 0.4178, 0.8236]], "relaxed_in": "r²SCAN+rVV10", "starting_structure": "a calculated one from the Alexandria database"}, "ground_state": {"method": "r²SCAN+rVV10", "program": "dft", "energy_above_hull_meV_per_atom": 61, "magnetic_order": "none"}, "notes_on_the_results": {"notes": ["By Löwdin's projections, Sn's valence shell holds 1.74 s and 2.26 p electrons, of which the p orbital along the axis of Vzz holds 0.89 electrons, and the two across it 0.69 each on average. These counts move charge from anions to cations, so they compare only between sites with like neighbours, and to about 0.03 electron. In our tests such counts followed large changes of a gradient, but not always those of about 10%. In a few test crystals an s electron was worth about +3.6 mm/s of shift, and a p electron −0.4."]}, "run_times": {"this_property": ["r²SCAN+rVV10 single point with electric field gradients (10 atoms, 135 k-points): 58 s on 4 vCPUs (Intel Xeon).", "r²SCAN+rVV10 single point (10 atoms, 135 k-points): 75 s on 4 vCPUs (Intel Xeon).", "Together these used 8.9 vCPU-minutes."]}}